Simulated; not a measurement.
{"formula": "K3CaCe2S6", "space_group": "C2/m", "property": "electric field gradients and quadrupole couplings", "method": {"name": "r²SCAN+rVV10", "program": "dft", "known_error": "In our tests on 74 crystals, none a known magnet or with a U, 83 quadrupole couplings lay typically 10% from the measured ones, but small ones can be far off, and in four salts with nearly degenerate d orbitals Fe's Mössbauer splittings were mostly 1.6 to 3 times too large."}, "notes": ["The gradients are for atoms at rest. Vzz is the tensor's principal value of largest size. A coupling is the size of eQVzz/h, for the isotope's tabulated quadrupole moment Q (Stone, IAEA, INDC(NDS)-0833, 2021). A site's number counts its element's sites in the structure's order.", "Spin–orbit coupling is left out, which can move the gradients at and beside Ce. In our tests it moved some heavy elements' by next to nothing, and Bi's in Bi₂Se₃ by over half.", "The gradients are those of the magnetic state, whose order, uneven filling of the orbitals or slight distortion can give a site a gradient or an asymmetry that the structure's symmetry forbids. Where it makes a site's atoms differ, the largest is given. An NQR line leaves out the hyperfine field of that order, which would split it.", "The remaining notes are on the crystal's structure and ground state.", "r²SCAN leaves the 4f electron of trivalent Ce at the Fermi level, which can make an insulator a metal. A partly filled 4f shell has several states in r²SCAN, and a calculation can end in one that is up to 0.1 eV per atom above the lowest.", "r²SCAN+rVV10 can give a metal moments that are too large, or that the real one lacks, and can choose the wrong order."], "caution": "Some of these results are doubtful; see the notes after them.", "values": {"sites": {"K1": {"Vzz_1e21_V_per_m2": -1.64, "asymmetry": 0.02, "Vzz_axis": "at 36° to its shortest bond (to S)", "isotope": "39K", "quadrupole_coupling_size_MHz": 2.39, "highest_NQR_line_MHz": 1.2}, "K2": {"Vzz_1e21_V_per_m2": -1.56, "asymmetry": 0.05, "Vzz_axis": "at 45° to its shortest bond (to S)", "isotope": "39K", "quadrupole_coupling_size_MHz": 2.28, "highest_NQR_line_MHz": 1.14}, "Ca": {"Vzz_1e21_V_per_m2": 1.04, "asymmetry": 0.06, "isotope": "43Ca", "quadrupole_coupling_size_MHz": 1.03, "highest_NQR_line_MHz": 0.22}, "Ce": {"Vzz_1e21_V_per_m2": null}, "S1": {"Vzz_1e21_V_per_m2": -0.31, "asymmetry": 0.19, "isotope": "33S", "quadrupole_coupling_size_MHz": 0.52, "highest_NQR_line_MHz": 0.261}, "S2": {"Vzz_1e21_V_per_m2": -0.36, "asymmetry": 0.16, "isotope": "33S", "quadrupole_coupling_size_MHz": 0.604, "highest_NQR_line_MHz": 0.303}}}, "structure": {"cell": {"a": 7.174, "b": 12.417, "c": 7.617, "beta": 108.27}, "sites": [["K", "2a", 0, 0, 0], ["K", "4g", 0, 0.3364, 0], ["Ca", "2d", 0, 0.5, 0.5], ["Ce", "4h", 0, 0.1671, 0.5], ["S", "4i", 0.2277, 0, 0.706], ["S", "8j", 0.2395, 0.3292, 0.7067]], "relaxed_in": "r²SCAN+rVV10", "starting_structure": "a calculated one from the Alexandria database"}, "ground_state": {"method": "r²SCAN+rVV10", "program": "dft", "energy_above_hull_meV_per_atom": 0, "magnetic_order": "antiferromagnetic", "kind_of_order_is_decided_in_this_method": false}, "notes_on_the_results": {"notes": ["In 10²¹ V/m², Vzz comes out as +5.17 (asymmetry 0.03) at Ce. That isn't given as a value, since the f shell may be partly filled, and this calculation can't be relied on for which of its orbitals are filled.", "At Ca, S1 and S2, a coarser mesh of k-points may change the gradient by up to a quarter, or by 0.04 × 10²¹ V/m² where it is small.", "The remaining notes are on the crystal's structure and ground state.", "The magnetic order is undecided, since the states that were compared may fill their orbitals differently.", "The ground state's Fermi level lies less than 0.1 eV above a gap of about 1.3 eV, with 2 electrons between them for every 24 atoms, and less than 0.1 eV below a gap of about 0.6 eV, with 2 holes between them for every 24 atoms."]}, "run_times": {"this_property": ["r²SCAN+rVV10 single point with electric field gradients, 2 runs (24 atoms, spin-polarised): 2.5 min (140 k-points) and 4.4 min (315 k-points) on 16 vCPUs."]}}